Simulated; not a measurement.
{"formula": "CuInTe2", "space_group": "I-42d", "property": "sound speeds, the Debye temperature, and rough estimates of the thermal conductivity", "method": {"name": "Christoffel's equation for sound, starting from the crystal as relaxed in BEEF-vdW", "program": "VASP 6.6.1", "run_in": "BEEF-vdW", "by_quantity": ["Debye temperature, longitudinal speed of sound, transverse speed of sound: BEEF-vdW, from the elastic constants"], "in_general": "The elastic constants, from strained cells in the ground state's own method, give the speeds and the Debye temperature. Cahill's model gives the conductivity of a glass, and Slack's formula a rough one for the crystal, with no scattering calculated and the anharmonicity guessed from Poisson's ratio. In our test on 51 measured crystals, with r²SCAN's elastic constants, Slack's was typically off by a factor of 2.6, either way. The ground state's own program gives the stresses. Our own scripts fit the elastic constants to them, and apply the published formulas."}, "structure": {"cell": {"a": 6.353, "c": 12.767}, "sites": [["Cu", "4a", 0, 0, 0], ["In", "4b", 0, 0, 0.5], ["Te", "8d", 0.2168, 0.25, 0.125]], "relaxed_in": "BEEF-vdW", "starting_structure": "a measured one from the Crystallography Open Database"}, "values": {"longitudinal_sound_speed_of_a_polycrystal_in_km/s": 3.33, "shear_sound_speed_of_a_polycrystal_in_km/s": 1.78, "Debye_mean_of_the_sound_speeds_in_km/s": 1.97, "highest_sound_speed_in_any_direction_in_km/s": 3.56, "lowest_sound_speed_in_any_direction_in_km/s": 1.39, "acoustic_impedance_of_a_polycrystal_in_MRayl": 18.6, "Debye_temperature_from_the_elastic_constants_in_K": 184, "least_lattice_thermal_conductivity_at_300_K_by_Cahill's_model_in_W/(m_K)": 0.37, "lattice_thermal_conductivity_at_300_K_by_Slack's_formula_in_W/(m_K)": null}, "notes_on_the_results": {"notes": ["Sound, from the elastic constants by VASP's BEEF-vdW: in a polycrystal 3.33 km/s lengthwise and 1.78 in shear, from a bulk modulus of 38.5 GPa, a shear modulus of 17.7 GPa and a density of 5.59 g/cm³. Its acoustic impedance is 18.6 MRayl.", "The three waves' speeds in km/s are 3.09, 2.10 and 2.08 along a; 3.08, 2.08 and 2.08 along c. Over all directions they range from 1.39 to 3.56.", "Debye temperature: 184 K, from a mean speed of 1.97 km/s, which is over the single crystal's directions and weights the slowest waves most.", "Cahill's model gives 0.37 W/(m K) at 300 K for the conductivity that its lattice would have as a glass, which is roughly the least that it could have.", "In BEEF-vdW it is a metal, whose electrons carry and scatter heat, so Slack's estimate is left out."]}, "run_times": {"this_calculation": ["The learned potential PET-OMat, finite-difference Hessian to precondition DFT's relaxation, 4 runs (8 atoms): 8 to 9 s each on 4 vCPUs (Intel Xeon), summing to 35 s.", "VASP, BEEF-vdW relaxation in a fixed cell for the elastic constants, 4 runs (8 atoms, 11×11×11 k-mesh): from 12 min (3 steps) to 30 min (4 steps) on 16 vCPUs, summing to 82 min.", "Together these used 22 vCPU-hours."]}}